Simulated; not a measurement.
{"fragment": "O2", "formula": "O2", "covered_by": "O*, 10 in the cell, or 9.9 a nm²", "face": "Rh(111)", "about": "Part of a network of reactions for the thermal atomic layer deposition of Rh on itself. The slab was cut from the crystal at rev-vdW-DF2's lattice (a = 3.811 Å), and is 6.6 Å thick, with its lowest 50% of atoms held. In rev-vdW-DF2's tests of this slab with Cl, CO and an adatom, a finer k-mesh than the energies' moved an energy of adsorption by up to 0.01 eV (0.6%), a wider cell (where the site was the same) by 0.04 eV (2.1%), and more held layers by 0.06 eV (3.0%), where the percentages are of those energies' mean size. The clean slab has no moment in rev-vdW-DF2, but r²SCAN+rVV10 has a magnetic state that is 3 meV an atom lower, which isn't used.", "method": "Plane-wave PAW DFT in our DFT code. rev-vdW-DF2 made the structures and vibrations, from starts that learned potentials proposed, and r²SCAN+rVV10, optB88-vdW and RPBE are single points on those structures. optB88-vdW is close kin to rev-vdW-DF2, so their agreement shows little. RPBE has no dispersion, so it binds large fragments too weakly, to the slab and to each other. A star marks what is adsorbed. Energies are electronic, with no zero-point energy unless they say so. PET-MAD ran with D3 dispersion. The slab is Rh64, with its lowest 32 atoms held, in a cell of 1.01 nm² by 25 Å, with a dipole correction. Its k-mesh is 2×2 shifted for structures and 3×3 shifted for energies, which are extrapolated from a Gaussian smearing of 0.2 eV. Each energy had a search for lower electronic states. rev-vdW-DF2's also tested for a magnet, and the other methods have spin only where it found one. In a bond or a structure the slab's atoms are marked (s) and the layer's (l), and z is from the slab's highest atom under the layer alone. Atoms count as bonded within 1.22 times the sum of their covalent radii plus 0.1 Å, and hollows of different stacking aren't told apart. Wavenumbers are with the slab held still, so by the reduced mass the stretch of a bond to one of its atoms is too low, by up to about half where that atom is much the lighter. The layer is held still too, so the stretch of a heavy atom's bond to one of its light atoms can be several times too low. The layer's copies are spectators, and whatever the equation names is added to them. Every structure has that same count, which stay whole on the slab but are arranged anew, and its energy is taken against the layer alone, as its own search arranged it, which needn't be the lowest way. What is added can squeeze the spectators into the rest of a small cell, which can cost more than on a wide face at this coverage. Only a metal atom that is added, bare or in a complex, may bond to spectators, and not if one of its ligands is their like. Any other bond to one counts as another species, and so as another step. Whether such a layer would form, or last at a process's temperature, isn't tested here.", "the_layer_alone_in_rev-vdW-DF2": {"copies_by_their_bonds": {"O to 3 Rh": 10}}, "known_errors": ["Against 9 binding energies of H, O and small molecules on Ru, Rh and Ir, derived from measurements, the mean absolute error was 0.33 eV (29% of the mean size) in rev-vdW-DF2, 0.49 (43%) in r²SCAN+rVV10, 0.33 (29%) in optB88-vdW and 0.29 (25%) in RPBE. In rev-vdW-DF2, all of them were too strong. RPBE's error is mostly that of NH₃ and two alkanes, which it binds too weakly or not at all. In rev-vdW-DF2, 7 differences between them of over 0.2 eV (0.61 on average) were 25% off, and 100% had the right sign. So rev-vdW-DF2 missed our pass mark (0.2 eV and 25%, with differences under 50% off and 85% right in sign). Trends between faces are barely tested. No measured case had a halogen, a precursor or a large ligand, or was on Mo or a compound.", "That check is of clean faces. Among spectators only two values were checked, water's binding among O on Ru and CO's barrier to burning among O on Rh (with 0.44 of a layer, against the measured 0.5), and the mean absolute error was 0.18 eV (20% of the mean size) in rev-vdW-DF2, 0.33 (37%) in r²SCAN+rVV10, 0.18 (21%) in optB88-vdW and 0.27 (30%) in RPBE. These are too few for a pass.", "A lower arrangement may exist. A fragment that is no step's reactant has seldom had such a start.", "Of 161 random states and tops on covered faces, a search twice as long from another seed found one lower by over 0.1 eV for 29 (18%), by 1.12 eV at most, and only a higher one for 25. It found one for 1 of the 2 that had none.", "In 14 random cases with no spin in the narrower cells, VASP's r²SCAN+rVV10 gave the saddles' heights over their two ends within 0.008 eV of this program's on average (1.0% of their mean size), and 0.04 eV at worst."], "search": "The learned potential PET-MAD relaxed 56 starts, and then 32 changes to the lowest. The starts brought the free molecule down onto the layer or into a hole in it, or took its poses from the clean face, so a lower form may lie behind a barrier. Another learned potential relaxed the lowest again. DFT relaxed 7 of the proposed structures.", "reaction": "O2(g) → O2*", "its_energy_eV": {"covered": {"rev-vdW-DF2": -0.42, "r²SCAN+rVV10": -0.3, "optB88-vdW": -0.43, "RPBE": 0.36, "range": "0.79 eV, 209% of their mean size (0.13 eV without RPBE)", "signs": "differ, but only by RPBE's"}, "clean": {"rev-vdW-DF2": -1.7, "r²SCAN+rVV10": -1.71, "optB88-vdW": -1.73, "RPBE": -0.92}}, "rise_from_the_clean_face_eV": {"rev-vdW-DF2": 1.28, "r²SCAN+rVV10": 1.41, "optB88-vdW": 1.3, "RPBE": 1.28, "range": "0.13 eV, 10% of their mean size (0.13 eV without RPBE)", "signs": "agree"}, "in_rev-vdW-DF2": {"bonded": "O to 1 Rh (×2)", "bonded_on_the_clean_face": "O to 2 Rh; O to 1 Rh", "bonds_to_the_slab_Å": {"O1–Rh(s)": [1.97], "O2–Rh(s)": [1.97]}, "own_bonds_Å": {"O1–O2": 1.36}, "bader_charge_e": -0.53, "bader_charges_e": {"O1": -0.27, "O2": -0.27}, "work_function_eV": {"the_layer_alone": 6.58, "with_it": 6.71}, "wavenumbers_cm-1": "150 228 233 422 526 855", "to_the_nearest_spectators_Å": ["O1–O(l) 3.17", "O2–O(l) 3.18", "O2–O(l) 3.19"], "structure_Å": "O1 0.00 0.00 1.74; O2 0.68 -1.18 1.74; Rh(s) -0.27 0.55 -0.13; Rh(s) 1.03 -1.69 -0.13; O(l) -2.98 -0.92 1.16; O(l) -1.60 -3.30 1.15; O(l) 3.66 -0.24 1.10"}, "doubts": ["Some of these results are doubtful; see the notes after them."], "notes_on_the_results": {"doubts": ["In rev-vdW-DF2 1 of 3 starts of O2* on the clean face didn't stay as they were. The lowest of those became 2 O*, 2.59 eV below the given state, which may be short-lived."]}, "run_times": ["a search for a fragment's layers with the learned potential PET-MAD (84 atoms): 712 s on 16 vCPUs (AMD EPYC).", "anneals by molecular dynamics, and relaxations with a learned potential, and not DFT (74 atoms): 93 s on one shared H100.", "relaxations with a learned potential, and not DFT, 2 runs (74 to 76 atoms): 1 to 2 s each on one shared H100.", "rev-vdW-DF2 relaxation of a slab in our DFT code, 12 runs (74 to 76 atoms): 32 to 374 s each on 16 vCPUs (AMD EPYC, Intel Xeon).", "rev-vdW-DF2 single point on a slab in our DFT code, with a search for lower electronic states, 4 runs (74 to 76 atoms): 20 to 260 s each on 16 vCPUs (AMD EPYC).", "a search for a fragment's poses with the learned potential PET-MAD (66 atoms): 126 s on 16 vCPUs (AMD EPYC).", "a search for a fragment's poses among spectators with the learned potential PET-MAD (76 atoms): 114 s on 16 vCPUs (Intel Xeon).", "r²SCAN+rVV10 single point on a slab in our DFT code, with a search for lower electronic states, 2 runs (74 to 76 atoms): 121 to 158 s each on 16 vCPUs (AMD EPYC).", "optB88-vdW single point on a slab in our DFT code, with a search for lower electronic states, 2 runs (74 to 76 atoms): 47 to 79 s each on 16 vCPUs (AMD EPYC, Intel Xeon).", "RPBE single point on a slab in our DFT code, with a search for lower electronic states, 2 runs (74 to 76 atoms): 31 to 111 s each on 16 vCPUs (AMD EPYC, Intel Xeon).", "rev-vdW-DF2 force constants of an adsorbate by finite differences in our DFT code (76 atoms): 205 s on 16 vCPUs (AMD EPYC)."]}